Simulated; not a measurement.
{"formula": "CuPSe3", "space_group": "R-3", "property": "altermagnetism and spin splitting", "method": {"name": "r²SCAN+rVV10", "program": "dft", "known_error": "Its classing of a given order agreed with a second analysis for all 137 antiferromagnets in our tests, so it is as sure as the calculated order and structure."}, "caution": "The crystal's structure or ground state is in some doubt; see the notes after the results.", "structure": {"cell": {"a": 6.165, "c": 19.778}, "sites": [["Cu", "6c", 0, 0, 0.1668], ["P", "6c", 0, 0, 0.4439], ["Se", "18f", 0.0005, 0.3459, 0.5823]], "relaxed_in": "r²SCAN+rVV10", "starting_structure": "a calculated one from the Open Quantum Materials Database"}, "values": {"is_altermagnet": false, "largest_spin_moment_within_a_sphere_μB": 0.24}, "ground_state": {"method": "r²SCAN+rVV10", "program": "dft", "energy_above_hull_meV_per_atom": 5, "magnetic_order": "antiferromagnetic", "kind_of_order_is_decided_in_this_method": false}, "notes_on_the_results": {"notes": ["In the calculated order, spins are opposed in 2/3 of the Cu–Cu pairs at 3.56 Å. The real crystal's pattern can be another.", "It isn't an altermagnet, since a translation takes one spin's atoms to the other's, which makes the two spins' bands the same at every k-point. None of the orders that were searched is one.", "The remaining notes are on the crystal's structure and ground state.", "The magnetic order is undecided, since the lowest states are too close to rank with confidence. DFT often gives a metal weak moments that the real one lacks, so this one's may not be real.", "In its magnetic order, a distortion strains the crystal by up to 0.6% and shifts atoms by up to 0.02 Å, which is averaged out in the structure that is given."]}}